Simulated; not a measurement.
{"formula": "La3As2O7Cl", "space_group": "P4_2/mnm", "property": "Bader charges", "method": {"name": "r²SCAN, with Bader's analysis of the density", "program": "our DFT code", "known_error": "In our tests on over 100 crystals, our DFT code's and VASP's mean charges of an element differed by 0.01 e in the median, and by about 0.3 e at most, in perchlorates, where our DFT code's match a calculation with all the electrons."}, "notes": ["A Bader charge is not an oxidation state: in a salt it's usually smaller, and in an alloy it also counts how the atoms share the space.", "Our own script averages the atoms' charges, and gives any maximum of the density on a bond between two like atoms of a non-metal or metalloid to those atoms.", "The remaining notes are on the crystal's structure and ground state.", "The gap in r²SCAN is typically 20 to 30% too narrow, by our tests."], "structure": {"cell": {"a": 13.055, "c": 5.583}, "sites": [["La", "4f", 0.2326, 0.2326, 0], ["La", "8i", 0.051, 0.6369, 0], ["As", "8i", 0.2894, 0.5213, 0], ["O", "4d", 0, 0.5, 0.25], ["O", "8i", 0.2079, 0.4142, 0], ["O", "16k", 0.0862, 0.2769, 0.2633], ["Cl", "4g", 0.1674, 0.8326, 0]], "relaxed_in": "r²SCAN", "starting_structure": "a calculated one from the Materials Project"}, "values": {"mean_charges_e": {"La": 2.21, "As": 1.72, "O": -1.33, "Cl": -0.79}, "mean_basin_volumes_Å3": {"La": 18.6, "As": 20.0, "O": 14.2, "Cl": 31.1}}, "ground_state": {"method": "r²SCAN", "program": "our DFT code", "energy_above_hull_meV_per_atom": 0, "magnetic_order": "none"}, "notes_on_the_results": {"notes": ["The basins leave out 5% of the cell, where the density is under 0.001 electrons per bohr³."]}, "run_times": {"this_property": ["Our DFT code, r²SCAN single point with Bader charges (52 atoms, 63 k-points): 43 s on 16 vCPUs (AMD EPYC)."]}}